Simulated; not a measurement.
{"formula": "K2NpHfO6", "space_group": "Fm-3m", "property": "relaxed structure and formation energy", "method": {"name": "r²SCAN+U (U = 1 eV on Np)", "program": "dft", "known_error": "On 18 oxides and halides of Np and Pu in our tests, each left out of the fit of its elements' energies, it missed measured formation enthalpies by 0.04 eV per atom on average, but, partly against estimated enthalpies, it put some halides 0.05 to 0.27 too low."}, "notes": ["A learned potential took the relaxation's first steps, and DFT finished it. No distortion of lower symmetry was looked for, except any that an order of spins or orbitals brings, so the crystal may be unstable against one.", "The values with spin–orbit coupling rest on a further run, with no atom moved and the spins started along c. All the others leave it out.", "The hull is built from a list of measured and predicted phases of these elements, in the same method. Most of those were relaxed by a learned potential and then loosely by DFT, which in a few left the potential's cell as it was.", "The energies of the metals with a U, and of O₂, F₂ and Cl₂, each have a shift that is fitted to measured formation enthalpies.", "The formation energy is relative to bcc K, Np's fitted energy, hcp Hf and O₂'s fitted energy.", "Our list of phases has no other structure of this formula, so none was compared.", "The moments on neptunium are the spins alone, without the orbital moment, which opposes the spin and is usually as large or larger. The real moments on neptunium, and their order, may be quite different, or they may vanish.", "Neptunium has no stable isotope, so this crystal is radioactive.", "Its gap is called direct or indirect in the zone of the magnetic cell, which is twice as large as the crystal's primitive cell and folds its bands.", "The formation energy isn't corrected for spin–orbit coupling.", "In our tests on NpO₂ and PuO₂, the gap in r²SCAN+U was 0.9 to 1.4 eV too narrow (against the measured gaps in McCleskey et al., J. Appl. Phys. 113, 013515, 2013).", "With spin–orbit coupling a gap in r²SCAN+U is usually too narrow, so it needn't be nearer the real one than the gap without.", "r²SCAN+U can choose the wrong magnetic order, or give one to a crystal that really has none."], "caution": "Some of these results are doubtful; see the notes after them.", "structure": {"cell": {"a": 8.31}, "sites": [["K", "8c", 0.25, 0.25, 0.25], ["Np", "4a", 0, 0, 0], ["Hf", "4b", 0.5, 0.5, 0.5], ["O", "24e", 0.2492, 0, 0]], "relaxed_in": "r²SCAN+U (U = 1 eV on Np)", "before_relaxation": {"source": "a calculated one from the Alexandria database", "space_group": "Fm-3m", "cell": {"a": 8.373}, "sites": [["K", "8c", 0.25, 0.25, 0.25], ["Np", "4a", 0, 0, 0], ["Hf", "4b", 0.5, 0.5, 0.5], ["O", "24e", 0.2494, 0, 0]]}}, "values": {"formation_energy_eV_per_atom": -3.032, "energy_above_hull_meV_per_atom": 7, "band_gap_eV": 2.7, "gap_is_direct": true, "least_direct_gap_eV": 2.7, "density_g_per_cm3": 6.83, "volume_Å3_per_atom": 14.35, "magnetic_order": "antiferromagnetic", "kind_of_order_is_decided_in_this_method": true, "net_moment_μB_per_formula_unit": 0.0, "band_gap_with_spin_orbit_eV": 2.42, "dimensions_of_bonding": 3, "is_polar": false, "nearest_neighbours_Å": {"Np–O": 2.07, "Hf–O": 2.08, "K–O": 2.94}, "neighbours": {"K": "12 O at 2.94 Å [KO₁₂ cuboctahedron]", "Np": "6 O at 2.07 Å [NpO₆ octahedron]", "Hf": "6 O at 2.08 Å [HfO₆ octahedron]", "O": "1 Np at 2.07 Å, 1 Hf at 2.08 Å and 4 K at 2.94 Å"}, "shortest_distances_of_other_pairs_Å": {"K–Np": 3.6, "K–Hf": 3.6}, "lowest_mixture_of_other_formulas": [{"formula": "K2NpO4", "space_group": "I4/mmm", "share_of_atoms": 0.7, "formation_energy_eV_per_atom": -2.67, "structure_is_from": "the Materials Project"}, {"formula": "HfO2", "space_group": "P2_1/c", "share_of_atoms": 0.3, "formation_energy_eV_per_atom": -3.9, "structure_is_from": "the Materials Project"}], "energy_above_that_mixture_meV_per_atom": 7}, "notes_on_the_results": {"notes": ["Through its 6 O, Np shares corners with 6 Hf. Through its 6 O, Hf shares corners with 6 Np. That count leaves out K.", "Occupations of the f shells' natural orbitals, out of 1 for each spin, with U = 1 eV on Np: Np, majority 1.00, 0.35 × 3, 0.14 × 3 and minority 0.25 × 3, 0.14, 0.13 × 2, 0.00. These 5f orbitals are found without spin–orbit coupling, which would mix them, so the real states are combinations of them.", "The electrons with a U may settle in several states, and this is the lowest that a search found in this cell."]}, "run_times": {"relaxation_and_ground_state": ["The learned potential PET-OMat, first guess at the structure, which DFT may not use (10 atoms): 8 s on 4 vCPUs (AMD EPYC).", "r²SCAN+U single point, 11 runs: from 11 s (10 atoms, 4×4×4 k-mesh, light settings) to 32 s (10 atoms, 7×7×7 k-mesh, spin-polarised) on 4 vCPUs (Intel Xeon), summing to 3.9 min.", "r²SCAN+U single point (20 atoms, 256 k-points, spin-polarised): 35 s on 16 vCPUs (Intel Xeon).", "r²SCAN+U search for the lowest filling of the orbitals, 2 runs (16 k-points, spin-polarised, light settings): 21 s (20 atoms) and 68 s (10 atoms) on 4 vCPUs (Intel Xeon).", "r²SCAN+U relaxation (10 atoms, 4×4×4 k-mesh, spin-polarised, 4 steps): 59 s on 4 vCPUs (Intel Xeon).", "r²SCAN+U single point with band energies, 2 runs (20 atoms, 256 k-points, spin-polarised): 40 s (bands at 39 k-points) and 44 s (bands at 20 k-points) on 16 vCPUs (Intel Xeon).", "r²SCAN+U single point with band energies (20 atoms, 25 k-points, bands at 9 k-points, spin-polarised): 56 s on 4 vCPUs (Intel Xeon).", "r²SCAN+U+SOC single point with band energies, 2 runs (20 atoms, 25 k-points): 1.7 min (bands at 9 k-points) and 17 min (with a search for the band edges over many further k-points) on 16 vCPUs (Intel Xeon).", "Together these used 6.1 vCPU-hours."]}}